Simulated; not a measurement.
{"property": "adsorption energy", "adsorbate": "Ru(EtCp)2", "adsorbate_name": "bis(ethylcyclopentadienyl)ruthenium", "adsorbate_formula": "C14H18Ru", "surface": "bare rutile SnO₂(110)", "series": ["Adsorption of compounds of Ru on bare rutile SnO₂(110), changing the ligands", "Adsorption of Ru(EtCp)2 on bare oxides, changing the oxide", "Adsorption of Ru(EtCp)2 on the bare (110) faces of rutile oxides, changing the metal", "Adsorption of Ru(EtCp)2 on rutile SnO₂(110), changing how the surface is ended"], "definition": "The energy of the slab with one adsorbate, less those of the relaxed clean slab and the free adsorbate, so that a negative one means binding. It has no zero-point, thermal or spin–orbit term.", "method": "Plane-wave PAW DFT, with a dipole correction and Gaussian smearing of 0.01 eV, extrapolated to none. r²SCAN+rVV10 relaxed the slabs at a cutoff of 570 eV with the Γ point. rev-vdW-DF2, RPBE-D3, HSE06-D3 and ωB97M-V are self-consistent single points on those structures, at 510 eV (570 for ωB97M-V). D3 is the dftd3 library's, with zero damping for RPBE and Becke–Johnson damping for HSE06. The free adsorbate is in a box, at Γ, relaxed from a conformer that the learned potential OrbMol chose. The DFT code's cutoffs are the middle of a smooth edge, and its single points have its search for lower electronic states. The slab's runs have no spin, and that with the adsorbate was tested for a magnetic state.", "slab": "The slab was cut from the bulk crystal, with 4 trilayers, of which the lowest 2 are held. Its back is bare and relaxed. Its cell has 96 O and 48 Sn, and one adsorbate on one side, which is 0.78 per nm².", "search": "The learned potential PET-MAD with D3 and another learned potential proposed poses from 240 starts and 48 further moves. DFT took a few steps in 14 trials, and went on to relax 4. The search was for the whole molecule, and didn't look for its reactions, whose products may lie much lower. A further search with PET-MAD, from 80 more starts, let the molecule's ligands slip on its metal, and DFT's trials include its best whole poses. Starts were put in contact, so a barrier may lie between the gas and a structure here.", "known_errors": "Against 25 measured energies of small molecules on bare MgO, TiO₂ and ZnO, r²SCAN+rVV10 passed our check. It missed them by 0.12 eV on average (20% of their mean), always binding too strongly, and changes between like cases by 0.08 eV (23%). The other methods' errors in the energies were 9% in rev-vdW-DF2, 17% in RPBE-D3, 24% in HSE06-D3 and 19% in ωB97M-V. None of those adsorbates had Ru, so this case counts as unchecked. In 76 adsorptions of molecules on silicon and, less often, its oxide and nitride, mostly weak ones, the mean differences from our values corrected to CCSD(T) were 8% (0.05 eV) for r²SCAN+rVV10, 10% for rev-vdW-DF2, 12% for ωB97M-V, 15% for RPBE-D3 and 17% for HSE06-D3. In 70 random cases, two searches that were at least as thorough as this one differed by over 0.05 eV in five (by up to 1.2 eV, or about 50%), and in a sixth only one of them found a minimum with the molecule whole. So a lower structure is missed in a few per cent or more. In 25 cases, 1.3 to 2 times the area moved the energy by 0.02 eV on average (1%), and 0.19 at most. In 27 cases on nine crystalline faces, a slab half as thick again moved it by 0.01 eV on average (1%) and 0.08 at most, but on rutile TiO₂(110) the thickness moved it by up to 0.3 eV (12%).", "notes": ["Binding on this face changes with the number of layers. On the bare slab, split water is bound about 0.1 eV (6%) more weakly than with five or six.", "Relaxed again without the slab, the molecule ended 0.01 eV below its first form in r²SCAN+rVV10, and the energies count from that lower one, which needn't be the lower in the other functionals."], "adsorption_energy_eV": {"r²SCAN+rVV10": -1.75, "rev-vdW-DF2": -1.43, "RPBE-D3": -1.27, "HSE06-D3": -1.79, "ωB97M-V": -1.74}, "agreement": "The 5 functionals agree on the sign. They span 0.52 eV, or 30% of r²SCAN+rVV10's value.", "log10_of_the_desorption_rate_per_s": {"about": "Only an estimate, which takes the binding energy for the barrier. Its prefactor of 1e16 per second is assumed, and could be off by two or three powers of ten. Each 0.1 eV of error in the energy is about another, and r²SCAN+rVV10 mostly binds too strongly, so the true rate is probably higher, and may lie outside the range. A reaction may come first.", "150 °C": {"r²SCAN+rVV10": -5, "range_over_the_functionals": [-5, 1]}, "300 °C": {"r²SCAN+rVV10": 1, "range_over_the_functionals": [0, 5]}}, "in_r²SCAN+rVV10": {"geometry": {"about": "A bond here is a distance within 0.4 Å of the sum of two covalent radii, or 0.3 Å with H.", "binding": "1 of its C is bonded to 1 Sn of the surface.", "bonds_to_the_surface": {"adsorbate C (which had bonds to 2 C, 1 H and 1 Ru) to surface Sn (which had bonds to 5 O)": {"ang": [2.46], "bond_index_ICOBI": [0.29]}}, "height_of_its_lowest_C_over_the_outermost_O_ang": 1.01, "its_most_changed_bonds_free_and_adsorbed_ang": {"C–C": [[1.433, 1.469], [1.428, 1.464], [1.428, 1.413], [1.433, 1.423]], "Ru–C": [[2.175, 2.205], [2.18, 2.21], [2.184, 2.213], [2.178, 2.151]], "C–H": [[1.08, 1.101], [1.097, 1.111], [1.091, 1.093], [1.094, 1.096]]}, "largest_move_in_the_slab_but_for_H_ang": {"Sn": 0.14}, "shortest_distance_to_its_periodic_images_ang": 3.8}, "parts_of_the_energy_eV": {"straining_the_slab": 0.32, "straining_the_adsorbate": 0.38, "between_its_periodic_images_without_the_slab": -0.02, "joining_the_two_in_those_shapes": -2.43}, "rVV10's_term_within_the_whole_eV": -0.81, "bader_charges_e": {"net_on_the_adsorbate's_atoms": 0.27, "at_its_closest_bonds_before_and_after": {"adsorbate C (which had bonds to 2 C, 1 H and 1 Ru)": [-0.12, -0.37], "surface Sn (which had bonds to 5 O)": [2.53, 2.49]}}, "dipole_of_the_free_adsorbate_debye": 0.44, "shift_of_the_vacuum_level_on_adsorption_eV": -1.57, "other_relaxed_structures": [{"binding": "1 of its C is bonded to 1 Sn of the surface.", "closest_bonds": ["adsorbate C (which had bonds to 2 C, 1 H and 1 Ru) to surface Sn (which had bonds to 5 O), 2.49 Å"], "energy_from_the_same_zero_eV": -1.72}, {"binding": "No atom of it is within bonding distance of the surface, and it has no ordinary hydrogen bond.", "energy_from_the_same_zero_eV": -1.39}], "structure": {"about": "In Å, from the slab's nearest atom, with z along the outward normal.", "cell_ang": [[11.709, 0.0, 0.0], [4.018, 10.997, 0.0], [0.0, 0.0, 37.0]], "adsorbate": ["Ru -1.62 2.36 3.23", "C -1.86 0.65 4.57", "C -0.52 0.64 4.07", "C 0.15 -0.44 3.28", "C -0.80 -1.52 2.78", "C 0.10 1.87 4.48", "C -0.85 2.62 5.23", "C -2.06 1.87 5.29", "H -2.59 -0.13 4.42", "H 0.67 0.01 2.42", "H 0.93 -0.88 3.91", "H -1.25 -2.07 3.61", "H -0.26 -2.24 2.16", "H -1.59 -1.11 2.16", "H 1.12 2.15 4.25", "H -0.68 3.59 5.69", "H -2.97 2.16 5.79", "C -2.16 4.31 2.35", "C -1.09 3.71 1.63", "C 0.27 4.30 1.42", "C 0.83 5.09 2.60", "C -1.61 2.47 1.03", "C -2.97 2.30 1.56", "C -3.30 3.46 2.30", "H -2.12 5.27 2.84", "H 0.97 3.51 1.11", "H 0.16 5.06 0.62", "H 0.89 4.45 3.48", "H 0.20 5.95 2.82", "H 1.83 5.46 2.36", "H -0.97 1.62 0.77", "H -3.62 1.46 1.35", "H -4.26 3.66 2.74"], "nearest_atoms_of_the_slab": ["O 0.00 0.00 0.00", "Sn 0.73 4.54 -1.56", "Sn -1.89 2.69 -1.41", "O -2.59 -1.88 0.02", "O -1.30 4.66 -1.39", "O -1.17 7.23 0.03", "O 2.62 1.79 0.03", "O 0.18 2.60 -1.38", "O 1.33 6.49 -1.29", "O -2.52 0.72 -1.32", "O -3.96 2.79 -1.33", "O -3.81 5.43 0.01", "O 2.76 4.44 -1.25", "Sn 1.34 0.88 -1.20", "Sn -4.53 0.86 -1.58", "Sn -1.29 -0.97 -1.18", "O -0.07 -2.69 -1.24", "Sn -2.50 6.35 -1.18", "O -6.43 3.61 0.04", "Sn 0.11 8.19 -1.15", "Sn 3.96 2.70 -1.14"]}}, "orbital_levels_from_the_vacuum_eV": {"about": "A thin slab's edges differ from a thick crystal's, and may be those of either face. An empty level within 1.2 eV of the vacuum is left out.", "r²SCAN+rVV10": {"clean_slab_over_the_whole_zone": {"highest_filled": -7.83, "lowest_empty": -6.4}, "free_adsorbate": {"highest_filled": -4.72}, "with_the_adsorbate_on_the_mesh": {"highest_filled": -5.22, "lowest_empty": -4.8, "shares_of_those_on_the_adsorbate": [0.98, 0.03]}}, "HSE06": {"clean_slab_over_the_whole_zone": {"highest_filled": -8.64, "lowest_empty": -6.22}, "free_adsorbate": {"highest_filled": -5.5}, "with_the_adsorbate_on_the_mesh": {"highest_filled": -5.96, "lowest_empty": -4.74, "shares_of_those_on_the_adsorbate": [0.97, 0.02]}}}, "runs_below": "They are those on the slab with its adsorbate, and any that ran out of memory. The references' had like inputs, and are left out with their warnings. The first steps were stopped after six on purpose, which the DFT code can call a failure.", "run_times": ["run in the DFT code that needed more memory, 5 runs: 72 to 968 s each on 8 vCPUs (AMD EPYC, Intel Xeon).", "relaxations with a learned potential, and not DFT (177 atoms): 62 s on one shared H100.", "search for poses with the learned potential PET-MAD-S 1.6.0 and D3, 2 runs (177 atoms): 2,018 to 2,713 s each on 16 vCPUs (AMD EPYC, Intel Xeon).", "r²SCAN+rVV10 first steps from several poses in the DFT code, 4 runs (177 atoms): 360 to 758 s each on 8 vCPUs (AMD EPYC).", "r²SCAN+rVV10 relaxation, 4 runs (177 atoms): 76 to 391 s each on 8 vCPUs (AMD EPYC).", "r²SCAN+rVV10 single point, 4 runs (177 atoms): 201 to 795 s each on 16 vCPUs (AMD EPYC, Intel Xeon).", "r²SCAN+rVV10 relaxation (177 atoms): 425 s on 16 vCPUs (Intel Xeon).", "rev-vdW-DF2 and RPBE single points (177 atoms): 78 s on 8 vCPUs (AMD EPYC).", "HSE06 single point (177 atoms): 1,281 s on 8 vCPUs (Intel Xeon).", "ωB97M-V single point (177 atoms): 970 s on 16 vCPUs (AMD EPYC)."]}